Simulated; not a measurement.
{"formula": "Li3Ca2PaSe6", "space_group": "C2/m", "property": "orbital make-up of the electronic states", "method": {"name": "r²SCAN, with Löwdin's projections of the states", "program": "our DFT code", "known_error": "In our tests on 61 crystals, our DFT code and VASP agreed within 0.05 eV on a centre and 1 point on a share nine times in ten, but another choice of orbitals often changes a share by 10 to 60% of itself, and typically moves a centre by 0.1 eV, or by 0.3 for an early metal's d and 0.7 for a metal's p."}, "notes": ["Our DFT code projects the states on free atoms' orbitals, made orthogonal by Löwdin's method, and our own script averages over energy, so counts and shares are approximate.", "A shell's centre is the mean energy of the middle 80% of its filled states, over all its element's atoms, and its marks are the means around their 10% and 90% points. Its count includes its share of the bonds, so a formally empty shell has one too.", "Energies are from the valence-band top, and states are counted down to −12 eV, or −17 for Pa 6d and Se 4p. A shell may have gaps between its marks, so its centre is a mean and needn't be a level. Weight in a distant band can pull a mark far out, and the centre too.", "In reality the 5f states of Pa are much changed by spin–orbit coupling and by correlation, which are left out, so their figures are only a rough guide.", "The shares of the highest filled and the lowest empty state are means over any states that are degenerate with them. Those within 0.3 eV can differ, since a flatter band nearby can outweigh that state.", "The rest of the states lies in shells that aren't named, such as most elements' outer s, or in no orbital, as between the atoms. Most metals' empty p shells aren't projected on, so their neighbours' counts and shares take in part of that weight.", "The empty d shell of Ca is projected on for the shares, and not for the counts.", "The d shells of Ca and Pa are wide enough to take in part of the neighbours' states, so their weight in the filled states can be too high.", "These states are calculated without spin–orbit coupling, which would split Se 4p.", "The remaining notes are on the crystal's structure and ground state.", "Few compounds of Pa have been made, so a missing competing phase is likelier than usual.", "The gap in r²SCAN is typically 20 to 30% too narrow, by our tests.", "With spin–orbit coupling a gap in r²SCAN is usually too narrow, so it needn't be nearer the real one than the gap without."], "values": {"filled_shells": {"Pa 6d": {"electrons_per_atom": 2.8, "centre_eV": null, "lower_mark_eV": null, "upper_mark_eV": -1.2}, "Pa 5f": {"electrons_per_atom": 1.7, "centre_eV": -0.74, "lower_mark_eV": -2.3, "upper_mark_eV": -0.2}, "Se 4p": {"electrons_per_atom": 4.9, "centre_eV": -1.34, "lower_mark_eV": -2.6, "upper_mark_eV": -0.3}}, "shares_within_0.3_eV_of_the_valence_band_top_percent": {"Se 4p": 84, "Pa 5f": 10, "Ca 3d": 3, "Pa 6d": 1, "the rest": 2}, "shares_within_0.3_eV_of_the_conduction_band_bottom_percent": {"Pa 5f": 95, "Se 4p": 2, "Ca 3d": 2, "the rest": 1}, "shares_of_the_highest_filled_state_percent": {"Se 4p": 78, "Pa 5f": 20, "the rest": 2}, "shares_of_the_lowest_empty_state_percent": {"Pa 5f": 97, "Ca 3d": 2, "the rest": 1}}, "structure": {"cell": {"a": 7.121, "b": 12.389, "c": 6.872, "beta": 109.95}, "sites": [["Li", "2a", 0, 0, 0], ["Li", "4g", 0, 0.3446, 0], ["Ca", "4h", 0, 0.168, 0.5], ["Pa", "2d", 0, 0.5, 0.5], ["Se", "4i", 0.2627, 0, 0.7477], ["Se", "8j", 0.2413, 0.342, 0.7542]], "relaxed_in": "r²SCAN", "starting_structure": "a calculated one from the Alexandria database"}, "ground_state": {"method": "r²SCAN", "program": "our DFT code", "energy_above_hull_meV_per_atom": 0, "magnetic_order": "none"}, "notes_on_the_results": {"notes": ["Part of Pa 6d lies far down, among the s bands, which pull its lower mark down to −11.5 eV, and can pull its centre too, which comes out at −3.45 eV, so neither is given as a value."]}, "run_times": {"this_property": ["Our DFT code, r²SCAN single point with density of states, 2 runs (12 atoms, 100 k-points, 900-point k-mesh for the density of states): 65 to 87 s each on 16 vCPUs (Intel Xeon).", "Of these, the runs added for the analysis of the shells (methods run: r²SCAN) used 23 vCPU-minutes.", "Of these, the runs added for the analysis of the band edges (methods run: r²SCAN) used 17 vCPU-minutes.", "A calculation may also rest on runs that weren't added for it."]}}